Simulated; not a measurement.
{"formula": "HfRhPdZn", "space_group": "I-4m2", "property": "electric field gradients and quadrupole couplings", "method": {"name": "r²SCAN", "program": "our DFT code", "known_error": "In our tests on 74 crystals, 83 quadrupole couplings of various elements lay typically 10% from the measured ones, and within 25% four times in five, though small ones can be far off."}, "notes": ["The gradients are for atoms at rest. Vzz is the tensor's principal value of largest size. A coupling is the size of eQVzz/h, for the isotope's tabulated quadrupole moment Q (Stone, IAEA, INDC(NDS)-0833, 2021).", "Spin–orbit coupling is left out, which can move the gradients at and beside Hf. In our tests it moved some heavy elements' by next to nothing, and Bi's in Bi₂Se₃ by over half.", "The gradient at Pd is what is left of large parts that cancel. In our repeats of gradients over 0.3 × 10²¹ V/m² that passed our other checks, our DFT code's and VASP's sizes differed by over a quarter at 3 of 36 sites of Pd and 12 of 55 of Pt."], "caution": "Some of these results are doubtful; see the notes after them.", "values": {"sites": {"Hf": {"Vzz_1e21_V_per_m2": -4.83, "asymmetry": 0.0, "isotope": "177Hf", "quadrupole_coupling_size_MHz": 394, "highest_NQR_line_MHz": 84.4}, "Rh": {"Vzz_1e21_V_per_m2": 2.23, "asymmetry": 0.0}, "Pd": {"Vzz_1e21_V_per_m2": 3.83, "asymmetry": 0.0, "isotope": "105Pd", "quadrupole_coupling_size_MHz": 61.2, "highest_NQR_line_MHz": 18.4}, "Zn": {"Vzz_1e21_V_per_m2": -1.7, "asymmetry": 0.0, "Vzz_axis": "along c", "isotope": "67Zn", "quadrupole_coupling_size_MHz": 5.01, "highest_NQR_line_MHz": 1.5}}}, "structure": {"cell": {"a": 4.149, "c": 7.182}, "sites": [["Hf", "2a", 0, 0, 0], ["Rh", "2c", 0, 0.5, 0.25], ["Pd", "2d", 0, 0.5, 0.75], ["Zn", "2b", 0, 0, 0.5]], "relaxed_in": "r²SCAN", "starting_structure": "a calculated one from the Alexandria database"}, "ground_state": {"method": "r²SCAN", "program": "our DFT code", "energy_above_hull_meV_per_atom": 12, "magnetic_order": "none"}, "notes_on_the_results": {"notes": ["At Hf, Rh and Pd, a coarser mesh of k-points may change the gradient by up to a quarter, or by 0.04 × 10²¹ V/m² where it is small."]}, "run_times": {"this_property": ["Our DFT code, r²SCAN single point with electric field gradients (4 atoms, 16,384 k-points): 36 s on 16 vCPUs (AMD EPYC).", "Our DFT code, r²SCAN single point with electric field gradients (4 atoms, 6,400 k-points): 54 s on 4 vCPUs (AMD EPYC).", "Together these used 13 vCPU-minutes."]}}